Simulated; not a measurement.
{"formula": "SiS", "space_group": "Cmc2_1", "property": "Seebeck coefficient against doping and temperature", "of": {"carriers": "holes"}, "method": {"name": "Boltzmann equation at a constant relaxation time, on HSE06's bands with spin–orbit coupling, as our own script fitted them to its levels and r²SCAN's", "program": "The DFT code and BoltzTraP2 26.3.1", "known_error": "In our tests on 16 doped crystals with gaps under 1 eV in r²SCAN, it missed 66 measured coefficients by 20 μV/K in the median, and nine in ten by under 70."}, "notes": ["BoltzTraP2 interpolated the bands from 297 k-points that symmetry leaves distinct, and misses further points near the edges by about 1 meV.", "Each mass is that of one parabolic band with as many holes and the same conductivity or Seebeck coefficient. Those are of the holes alone, and count the undoped crystal's own among them.", "The values without an axis are for grains of all orientations side by side.", "While one sign of carrier conducts, the coefficient depends on how the relaxation time changes with energy, and not on its length. The second set of values has scattering in proportion to the density of states, which in doped crystals missed measurements by more, nearly always falling short, and sometimes had the wrong sign.", "The highest power factor is sought among the dopings of 10¹⁷ to 10²¹ per cm³ that give the coefficient the carriers' own sign, and leave the Fermi level within 0.5 eV of the gap.", "Doping only moves the Fermi level in the static crystal's bands, which is crude at 10²¹ per cm³. Phonon drag and polarons are left out, and whether the crystal can be so doped or so heated isn't calculated."], "caution": "Some of these results are doubtful; see the notes after them.", "values": {"net_doping_per_cm3": [1e+18, 1e+19, 1e+20, 1e+21], "seebeck_coefficient_microvolt_per_K": {"300 K": [457, 262, 96, 24], "600 K": [544, 348, 163, 47], "900 K": [394, 397, 210, 69]}, "seebeck_coefficient_with_scattering_by_density_of_states_microvolt_per_K": {"300 K": [409, 218, 64, -2], "600 K": [495, 299, 118, 11], "900 K": [310, 343, 158, 28]}, "seebeck_coefficient_by_axis_microvolt_per_K": {"a": {"300 K": [476, 282, 114, 37], "600 K": [573, 377, 192, 72], "900 K": [202, 431, 248, 103]}, "b": {"300 K": [456, 261, 93, 0], "600 K": [538, 341, 154, 3], "900 K": [544, 383, 190, 11]}, "c": {"300 K": [456, 261, 95, 26], "600 K": [543, 347, 162, 50], "900 K": [388, 397, 210, 72]}}, "conductivity_over_relaxation_time_1e18_per_ohm_m_s": {"300 K": [0.063, 0.63, 5.8, 40], "600 K": [0.058, 0.58, 5.5, 39], "900 K": [0.07, 0.53, 5.1, 38]}, "conductivity_over_relaxation_time_by_axis_1e18_per_ohm_m_s": {"a": {"300 K": [0.0094, 0.095, 1.0, 13], "600 K": [0.01, 0.11, 1.1, 13], "900 K": [0.018, 0.11, 1.2, 13]}, "b": {"300 K": [0.033, 0.33, 3.0, 14], "600 K": [0.029, 0.29, 2.7, 13], "900 K": [0.03, 0.25, 2.4, 12]}, "c": {"300 K": [0.15, 1.5, 14, 93], "600 K": [0.13, 1.3, 13, 91], "900 K": [0.16, 1.2, 12, 88]}}, "undoped_seebeck_coefficient_microvolt_per_K": {"600 K": -141, "900 K": -117}, "undoped_seebeck_coefficient_with_scattering_by_density_of_states_microvolt_per_K": {"600 K": -239, "900 K": -188}, "undoped_seebeck_coefficient_by_axis_microvolt_per_K": {"a": {"600 K": -555, "900 K": -375}, "b": {"600 K": 589, "900 K": 465}, "c": {"600 K": -150, "900 K": -129}}, "undoped_conductivity_over_relaxation_time_1e18_per_ohm_m_s": {"600 K": 0.0019, "900 K": 0.05}, "undoped_conductivity_over_relaxation_time_by_axis_1e18_per_ohm_m_s": {"a": {"600 K": 0.00077, "900 K": 0.021}, "b": {"600 K": 0.00049, "900 K": 0.012}, "c": {"600 K": 0.0044, "900 K": 0.12}}, "undoped_carriers_of_each_sign_per_cm3": {"600 K": 1.4e+16, "900 K": 3.8e+17}, "fermi_level_below_the_valence_band_top_eV": {"300 K": [-0.07, -0.01, 0.09, 0.4], "600 K": [-0.2, -0.08, 0.07, 0.39], "900 K": [-0.35, -0.17, 0.03, 0.38]}, "conductivity_mass_in_electron_masses": {"300 K": [0.45, 0.45, 0.48, 0.71], "600 K": [0.48, 0.49, 0.51, 0.72], "900 K": [0.53, 0.53, 0.55, 0.75]}, "seebeck_mass_in_electron_masses": {"300 K": [0.75, 0.75, 0.74, 0.8], "600 K": [0.74, 0.74, 0.74, 0.8], "900 K": [0.75, 0.75, 0.75, 0.79]}, "highest_power_factor_over_relaxation_time_1e10_W_per_m_K2_s": {"300 K": 5.9, "600 K": 15, "900 K": 25}, "doping_at_that_power_factor_per_cm3": {"300 K": 5e+19, "600 K": 1e+20, "900 K": 2e+20}, "seebeck_coefficient_at_that_power_factor_microvolt_per_K": {"300 K": 144, "600 K": 147, "900 K": 149}, "gap_of_these_bands_eV": 0.83}, "structure": {"cell": {"a": 3.315, "b": 13.579, "c": 3.934}, "sites": [["Si", "4a", 0, 0.0483, 0], ["S", "4a", 0, 0.3506, 0.4758]], "relaxed_in": "r²SCAN+rVV10", "starting_structure": "a calculated one from the Alexandria database"}, "ground_state": {"method": "r²SCAN+rVV10", "program": "dft", "energy_above_hull_meV_per_atom": 76, "magnetic_order": "none"}, "notes_on_the_results": {"notes": ["The bands are r²SCAN's, corrected by a fit to HSE06's own levels at 75 k-points. Near the edges the fit misses a point that is left out of it by about 1 meV, on average.", "The bands have a gap of 0.83 eV, against a gap of 0.35 eV in r²SCAN with spin–orbit coupling.", "Within 0.3 eV of their top, the valence bands have maxima at the zone-boundary point k = (0, 1, 0) (one valley). Here k is in the reciprocal axes of the conventional cell. Valleys with a barrier of under 15 meV between them count as one.", "The undoped crystal's own electrons and holes change the coefficient by 10 μV/K or more up to 10¹⁸ per cm³ at 900 K, and the second set's often at heavier doping and lower temperature too. Those values hang on the gap, and on giving electrons and holes the same relaxation time.", "The undoped values hang on the gap, and the coefficient above all on the assumption that electrons and holes have the same relaxation time. At 600 K they hold only for a perfect crystal, since a real one's defects can outnumber so few carriers. At 300 K the gap is too wide for the sums to give them.", "The remaining notes are on the crystal's structure and ground state.", "In r²SCAN+rVV10, a gap as narrow as this crystal's is often half the real one, or less."]}, "run_times": {"this_property": ["r²SCAN single point, 2 runs (4 atoms): 5 s (144 k-points) and 6 s (450 k-points) on 4 vCPUs (AMD EPYC).", "r²SCAN single point with band energies, 2 runs (4 atoms, 280 k-points): 4 s (bands at 17 k-points) and 9 s (bands at 240 k-points) on 4 vCPUs (AMD EPYC).", "r²SCAN+SOC single point with band energies, 3 runs (4 atoms, 216 k-points): from 8 s (bands at 83 k-points) to 11 s (bands at 96 k-points) on 16 vCPUs (AMD EPYC), summing to 28 s.", "r²SCAN+SOC single point with band energies, 3 runs (4 atoms, 216 k-points): from 7 s (bands at 27 k-points) to 11 s (bands at 10 k-points) on 4 vCPUs (AMD EPYC), summing to 27 s.", "Gaussian-process model of a hybrid's correction to the bands, 3 runs: 1 s each on 4 vCPUs (Intel Xeon), summing to 3 s.", "HSE06+SOC single point with band energies, 2 runs (4 atoms, 100 k-points, light settings): 28 s (bands at 28 k-points) and 33 s (bands at 20 k-points) on 16 vCPUs (AMD EPYC).", "BoltzTraP2, band interpolation and Boltzmann transport (4 atoms, 6 bands, 297 irreducible k-points): 6 s on 4 vCPUs (Intel Xeon).", "BoltzTraP2, band interpolation and search for valleys (4 atoms, 6 bands, 297 irreducible k-points): 4 s on 4 vCPUs (Intel Xeon).", "Together these used 28 vCPU-minutes."]}}